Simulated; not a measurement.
{"formula": "TiV2C", "space_group": "Cmcm", "property": "Bader charges", "method": {"name": "r²SCAN, with Bader's analysis of the density", "program": "our DFT code", "known_error": "In our tests on over 100 crystals, our DFT code's and VASP's mean charges of an element differed by 0.01 e in the median, and by about 0.3 e at most, in perchlorates, where our DFT code's match a calculation with all the electrons."}, "notes": ["A Bader charge is not an oxidation state: in a salt it's usually smaller, and in an alloy it also counts how the atoms share the space.", "Our own script averages the atoms' charges, and gives any maximum of the density on a bond between two like atoms of a non-metal or metalloid to those atoms.", "Electrons between the atoms, as in an electride, count as an atom's unless the density has a maximum there."], "structure": {"cell": {"a": 3.068, "b": 8.719, "c": 6.847}, "sites": [["Ti", "4c", 0, 0.0519, 0.25], ["V", "8f", 0, 0.3477, 0.0565], ["C", "4c", 0, 0.7631, 0.25]], "relaxed_in": "r²SCAN", "starting_structure": "a calculated one from the Alexandria database"}, "values": {"mean_charges_e": {"Ti": 1.15, "V": 0.36, "C": -1.88}, "mean_basin_volumes_Å3": {"Ti": 10.4, "V": 12.0, "C": 11.5}}, "ground_state": {"method": "r²SCAN", "program": "our DFT code", "energy_above_hull_meV_per_atom": 85, "magnetic_order": "none"}, "run_times": {"this_property": ["Our DFT code, r²SCAN single point with Bader charges (8 atoms, 960 k-points): 36 s on 4 vCPUs (AMD EPYC)."]}}